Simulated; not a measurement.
{"formula": "CrSe3", "space_group": "P2_1/m", "property": "altermagnetism and spin splitting", "method": {"name": "r²SCAN+rVV10", "program": "dft", "known_error": "Its classing of a given order agreed with a second analysis for all 137 antiferromagnets in our tests, so it is as sure as the calculated order and structure."}, "notes": ["These values belong to the calculated collinear order, which may well not be the real one, and another order would have others.", "The remaining notes are on the crystal's structure and ground state.", "r²SCAN+rVV10 can choose the wrong magnetic order, or give one to a crystal that really has none."], "caution": "The crystal's structure or ground state is in some doubt; see the notes after the results.", "structure": {"cell": {"a": 6.919, "b": 3.477, "c": 7.61, "beta": 96.18}, "sites": [["Cr", "2e", 0.2029, 0.25, 0.1419], ["Se", "2e", 0.5377, 0.25, 0.7392], ["Se", "2e", 0.8369, 0.25, 0.0944], ["Se", "2e", 0.8294, 0.25, 0.6175]], "relaxed_in": "r²SCAN+rVV10", "starting_structure": "a calculated one from the Alexandria database"}, "values": {"is_altermagnet": false, "largest_spin_moment_within_a_sphere_μB": 2.52}, "ground_state": {"method": "r²SCAN+rVV10", "program": "dft", "energy_above_hull_meV_per_atom": 106, "magnetic_order": "antiferromagnetic", "kind_of_order_is_decided_in_this_method": false}, "notes_on_the_results": {"notes": ["In the calculated order, spins are parallel out to 6.20 Å, and opposed in all of the Cr–Cr pairs at 6.63 Å and in all at 6.69 Å. The real crystal's pattern can be another.", "It isn't an altermagnet, since a translation takes one spin's atoms to the other's, which makes the two spins' bands the same at every k-point. None of the orders that were searched is one.", "The remaining notes are on the crystal's structure and ground state.", "Another structure of this formula, one built by analogy with a form of CrTe₃, in space group P2_1/c, lies 102 meV per atom below the crystal.", "The magnetic order is undecided, since the lowest states are too close to rank with confidence.", "Calculated moments can open a gap as narrow as this crystal's in one that is really a metal, as r²SCAN's do in TaSe₂, though a real gap may also be wider."]}}